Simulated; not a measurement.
{"formula": "LiHgPO4", "space_group": "P-42_1m", "property": "large polarons", "method": {"name": "r²SCAN, by Fröhlich's model and Feynman's solution of it, from the band masses, the Born charges and the vibrations at Γ", "program": "dft", "known_error": "In our tests on six simple semiconductors and halides, the electrons' coupling lay within 20% of the value that follows from measurements in five (listed by Devreese, arXiv:cond-mat/0004497) and was half of it in CuCl (whose measured phonon we took from memory), and holes, edges of d or f bands and compounds of Pb, Bi or Po weren't tested."}, "notes": ["Spin–orbit coupling is left out. Where an edge is made of the levels of Hg, other than s levels, it can change that carrier's mass severalfold, and the other values change with the mass.", "Masses are in electron masses, at the polar phonons' energy from each band edge, and α is the Fröhlich coupling. The model leaves out short-range forces, which can trap a carrier whatever its α.", "Here k is in the reciprocal vectors of the cell that is given.", "The remaining notes are on the crystal's structure and ground state.", "The gap in r²SCAN is typically 20 to 30% too narrow, by our tests."], "values": {"electron_frohlich_coupling": 2.19, "electron_polaron_binding_meV": 109, "electron_polaron_mass_m_e": 0.65, "hole_frohlich_coupling": 5.4, "hole_polaron_binding_meV": 282, "hole_polaron_mass_m_e": null, "mean_longitudinal_polar_phonon_meV": 48}, "structure": {"cell": {"a": 4.606, "c": 8.086}, "sites": [["Li", "2a", 0, 0, 0], ["Hg", "2c", 0, 0.5, 0.3363], ["P", "2c", 0, 0.5, 0.7621], ["O", "4e", 0.1836, 0.6836, 0.6396], ["O", "4e", 0.3072, 0.8072, 0.1287]], "relaxed_in": "r²SCAN", "starting_structure": "a measured one from the Crystallography Open Database"}, "ground_state": {"method": "r²SCAN", "program": "dft", "energy_above_hull_meV_per_atom": 0, "magnetic_order": "none"}, "notes_on_the_results": {"notes": ["ε∞ is 3.31 and ε₀ is 8.19, and 1/ε∞ − 1/ε₀, as a mean over directions, is 0.181. The longitudinal polar modes that screen most lie between 16 and 137 meV. One mean stands for them only roughly.", "Electrons, at Γ: the conductivity mass is 0.42, and α uses ⟨√m⟩² = 0.43. Summed over the polar modes, α is 2.19, and with a mean phonon of 48 meV the length √(ħ/2mω) is 13.6 Å. The polaron is bound by 109 meV, and its mass is 0.65.", "Holes, at a point near k = (0.43, 0, 0): the conductivity mass is 2.2, and α uses ⟨√m⟩² = 2.5. Summed over the polar modes, α is 5.40, and with a mean phonon of 48 meV the length √(ħ/2mω) is 5.6 Å. The polaron is bound by 282 meV, and its mass is 18. With the band's anisotropy, the coupling adds to the polaron's mass, to first order, as α = 7.01 would in a round band. By direction and band, the masses run from about 1.2 to 20 or more, so one mass stands for them only roughly. The polaron's mass counts as no value, since at so strong a coupling it rises steeply with any error in α, and the carrier may trap itself. The conductivity mass and the polaron's mass are unsure, since they depend on how the band is interpolated and averaged between the calculated directions.", "Each band within 0.12 eV of an edge is calculated out to 0.4 Å⁻¹ from it, and interpolated smoothly between the calculated directions. The conductivity mass is from the carriers' mean squared speed in those bands, by Boltzmann's weights. Their kT is set to two fifths of the phonons' energy, so that a parabolic band's current would be carried at that energy.", "For the coupling and the range of masses, a band is taken as a parabola in each direction, which understates α and the polaron's mass where it flattens further out. Where it doesn't reach the phonons' energy, the parabola is fitted where it comes nearest to that, and is rough. In the coupling, a split-off band counts by its Boltzmann factor at 300 K, or is left out if it's over 0.04 eV away and flat in some direction. A polaron's mass is the conductivity mass times the factor that Feynman's whole solution gives for the ellipsoid that best fits its band."]}, "run_times": {"this_property": ["r²SCAN DFPT Γ-point phonons, permittivity and Born charges with their ground state (14 atoms, 75 k-points, further k-points of its own for the field's response): 31 s on 16 vCPUs (AMD EPYC).", "r²SCAN single point with band energies, 3 runs (14 atoms, 75 k-points): from 7 s (bands at 1 k-point) to 19 s (bands at 49 k-points) on 4 vCPUs (AMD EPYC), summing to 36 s.", "r²SCAN single point with band energies (14 atoms, 75 k-points, bands at 99 k-points): 9 s on 16 vCPUs (AMD EPYC).", "r²SCAN single point with band energies, 3 runs (14 atoms, 75 k-points, bands at 10 k-points): 7 to 13 s each on 4 vCPUs (Intel Xeon), summing to 33 s.", "Together these used 15 vCPU-minutes."]}}